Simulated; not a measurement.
{"formula": "Sc4Ag", "space_group": "I4/mmm", "property": "relaxed structure and formation energy", "method": {"name": "r²SCAN", "program": "dft", "known_error": "On alloys and other crystals with few anions or none in our tests, it missed measured formation enthalpies by 0.05 eV per atom and volumes by 1.5% on average. Its competing phases and elements may have used any of our builds. Put on one zero, their energies agreed within 0.13 meV per atom in nine of ten, but about one magnetic run in fifty ended in another state."}, "notes": ["A learned potential took the relaxation's first steps, and DFT finished it. No distortion of lower symmetry was looked for, except any that an order of spins or orbitals brings, so the crystal may be unstable against one.", "The hull is built from a list of measured and predicted phases of these elements, in the same method. Most of those were relaxed by a learned potential and then loosely by DFT, which in a few left the potential's cell as it was.", "In our tests the cohesive energies of 22 transition metals missed by 0.4 eV per atom on average, and a compound carries its elements' errors in proportion.", "The states at the Fermi level are averaged over about 0.1 eV.", "A label such as Sc1 counts that element's sites, in the structure's order.", "The formation energy is relative to hcp Sc (ferromagnetic in r²SCAN, unlike the real metal; the moments lower that metal by about 40 meV per Sc atom) and fcc Ag.", "r²SCAN can give a metal moments that are too large, or that the real one lacks, and can choose the wrong order."], "values": {"formation_energy_eV_per_atom": -0.067, "energy_above_hull_meV_per_atom": 50, "cohesive_energy_eV_per_atom": 3.86, "band_gap_eV": 0.0, "states_at_fermi_level_per_eV_per_atom": 0.81, "unenhanced_sommerfeld_coefficient_mJ_per_K2_per_mol_of_atoms": 1.92, "density_g_per_cm3": 4.11, "volume_Å3_per_atom": 23.25, "magnetic_order": "ferromagnetic", "kind_of_order_is_decided_in_this_method": true, "net_moment_μB_per_formula_unit": 3.35, "dimensions_of_bonding": 3, "is_polar": false, "nearest_neighbours_Å": {"Sc–Ag": 2.95, "Sc–Sc": 3.27}, "neighbours": {"Sc1": "12 Sc (4 at 3.27, 4 at 3.32 and 4 at 3.35 Å) [cuboctahedron]", "Sc2": "4 Ag at 2.95 Å and 9 Sc (4 at 3.27, 4 at 3.35 and 1 at 3.52 Å)", "Ag": "8 Sc at 2.95 Å and 4 Ag at 3.35 Å [distorted cuboctahedron]"}, "lowest_mixture_of_other_formulas": [{"formula": "Sc2Ag", "space_group": "Fd-3m", "share_of_atoms": 0.6, "formation_energy_eV_per_atom": -0.195, "structure_is_from": "Alexandria"}, {"formula": "Sc", "share_of_atoms": 0.4}], "energy_above_that_mixture_meV_per_atom": 50}, "structure": {"cell": {"a": 3.353, "c": 20.688}, "sites": [["Sc", "4e", 0, 0, 0.1938], ["Sc", "4e", 0, 0, 0.415], ["Ag", "2a", 0, 0, 0]], "relaxed_in": "r²SCAN", "before_relaxation": {"source": "a calculated one from the Alexandria database", "space_group": "I4/mmm", "cell": {"a": 3.263, "c": 21.539}, "sites": [["Sc", "4e", 0, 0, 0.1967], ["Sc", "4e", 0, 0, 0.4118], ["Ag", "2a", 0, 0, 0]]}}, "notes_on_the_results": {"notes": ["Another structure of this formula, one from Alexandria in space group C2/m, lies 14 meV per atom above the crystal."]}, "run_times": {"relaxation_and_ground_state": ["The learned potential PET-MAD, first guess at the structure, which DFT may not use (5 atoms): 16 s on 4 vCPUs (Intel Xeon).", "r²SCAN single point, 13 runs: from 9 s (5 atoms, 288 k-points, light settings) to 43 s (5 atoms, 1,024 k-points, spin-polarised) on 4 vCPUs (Intel Xeon), summing to 4.6 min.", "r²SCAN single point, 5 runs (10 atoms, spin-polarised): from 11 s (512 k-points) to 27 s (196 k-points, light settings) on 16 vCPUs, summing to 96 s.", "r²SCAN relaxation (5 atoms, 324 k-points, spin-polarised, 5 steps): 52 s on 4 vCPUs (Intel Xeon).", "r²SCAN relaxation (10 atoms, 162 k-points, spin-polarised, 5 steps): 9 s on 16 vCPUs (AMD EPYC).", "r²SCAN single point, 4 runs (10 atoms, 144 k-points, spin-polarised, light settings): 59 to 75 s each on 4 vCPUs (Intel Xeon), summing to 4.3 min.", "r²SCAN single point with band energies (5 atoms, 1,024 k-points, bands at 198 k-points, spin-polarised): 9 s on 16 vCPUs (AMD EPYC).", "Together these used 70 vCPU-minutes."]}}